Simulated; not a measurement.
{"formula": "La6In2Sb", "space_group": "P-62m", "property": "magnetic ordering temperature, exchange couplings and magnons", "method": {"name": "r²SCAN linear response, with a classical Monte Carlo", "program": "The DFT code and UppASD 6.0.2"}, "notes": ["The spins are turned slightly, with all the electrons free to relax, and the energy is mapped on E = −Σ J e·e over pairs of unit vectors, so a positive J favours parallel spins.", "The response is on a k-mesh of 396 points, with 102 empty bands and a smearing of 0.1 eV.", "The model leaves out anisotropy, which can hold a collinear order against a small gain.", "The Curie–Weiss temperature is much rougher than an ordering temperature, and can have the wrong sign where couplings compete.", "A coupling's neighbours are the number of such pairs that an atom of its first site has, on average.", "An element's sites are numbered as they come in the structure.", "The values leave out spin–orbit coupling.", "The remaining notes are on the crystal's structure and ground state.", "r²SCAN can give a metal moments that are too large, or that the real one lacks, and can choose the wrong order."], "caution": "Some of these results are doubtful; see the notes after them.", "values": {"curie_temperature_K": null, "mean_field_temperature_K": null, "curie_weiss_temperature_K": 629, "model_keeps_the_order": false, "magnon_bandwidth_meV": null, "mean_spins_with_what_they_induce_μB": {"La1": 0.76, "La2": 0.91}, "chief_couplings": [{"pair": "La1–La2", "distance_Å": 3.77, "neighbours": 2, "J_meV": 30.2}, {"pair": "La1–La2", "distance_Å": 3.87, "neighbours": 4, "J_meV": 31.1}, {"pair": "La1–La1", "distance_Å": 4.09, "neighbours": 2, "J_meV": 9.5}, {"pair": "La1–La1", "distance_Å": 4.62, "neighbours": 2, "J_meV": 10.7}, {"pair": "La2–La2", "distance_Å": 4.62, "neighbours": 2, "J_meV": -7.1}, {"pair": "La2–La2", "distance_Å": 4.7, "neighbours": 4, "J_meV": 15.9}, {"pair": "La2–La2", "distance_Å": 6.59, "neighbours": 8, "J_meV": -6.9}]}, "structure": {"cell": {"a": 8.863, "c": 4.616}, "sites": [["La", "3f", 0.2662, 0, 0], ["La", "3g", 0.6022, 0, 0.5], ["In", "2c", "1/3", "2/3", 0], ["Sb", "1b", 0, 0, 0.5]], "relaxed_in": "r²SCAN", "starting_structure": "a calculated one from the Alexandria database"}, "ground_state": {"method": "r²SCAN", "program": "dft", "energy_above_hull_meV_per_atom": 30, "magnetic_order": "ferromagnetic"}, "notes_on_the_results": {"notes": ["No d or f shell in it has a moment of over 0.25 μB, so the model takes the atoms with the largest moments for its spins. Such moments needn't act as rigid spins, so its temperatures may be far off.", "In this calculation it is a metal. The moment on In (0.10 μB) counts as induced, and not as a spin.", "All of one atom's couplings add up to: La1 +186, La2 +151 meV. The model fades them out between 7 and 14 Å, and each sum is of the faded ones, though the chief couplings are given whole.", "Cooled in UppASD, the model ends in a spiral with a period of about 28 Å, 1.5 meV per spin below this order. That gain is 1.7% of the cooled state's energy. In that state the La1–La2 pairs at 3.87 Å that are parallel in this order have a mean cosine of +0.87, and the La2–La2 pairs at 6.59 Å that are parallel in this order have a mean cosine of +0.50.", "In a classical Monte Carlo (UppASD) the cooled state orders at 333 K, against 663 K in mean field. Since that state isn't the collinear order that was calculated, neither of its temperatures is given as a value. Couplings from small turns may not hold so far from the calculated order, so they suggest only that turning some spins would lower it. Moments this small change their size as they turn, which the model leaves out, so the temperatures may be wrong by a factor of two or more."]}, "run_times": {"this_property": ["r²SCAN single point (9 atoms, 54 k-points, spin-polarised, light settings): 21 s on 4 vCPUs (AMD EPYC).", "r²SCAN single point with exchange couplings (9 atoms, 396 k-points, spin-polarised): 24 min on 16 vCPUs (AMD EPYC).", "UppASD, classical Heisenberg Monte Carlo temperature scan with the model's ground state (6 spins and 666 couplings per cell, supercells of some thousands of spins): 40 s on 16 vCPUs (AMD EPYC).", "Together these used 6.6 vCPU-hours."]}}